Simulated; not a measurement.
{"formula": "TbAsSe", "space_group": "Pnma", "property": "surface energy and work function", "of": {"face": "(0 0 1)", "termination": "As, with TbSe at 0.09 Å beneath it as cut"}, "method": {"name": "r²SCAN on a slab", "program": "our DFT code"}, "notes": ["The slab is bare and stoichiometric. A learned potential (PET-OMat) chose its cut and starting positions, from which r²SCAN relaxed it.", "The remaining notes are on the crystal's structure and ground state.", "Tb is calculated as trivalent, with its 4f electrons held in the core, so their moment and levels are left out. Its PAW file is pslibrary's, regenerated with an added f projector that was set by agreement with VASP."], "caution": "Some of these results are doubtful; see the notes after them.", "values": {"surface_energy_J_per_m2": null, "work_function_eV": null}, "structure": {"cell": {"a": 17.548, "b": 3.9, "c": 3.949}, "sites": [["Tb", "4c", 0.1397, 0.25, 0.2331], ["As", "4c", 0.0019, 0.25, 0.7105], ["Se", "4c", 0.3126, 0.25, 0.2355]], "relaxed_in": "r²SCAN", "starting_structure": "a calculated one from the Materials Project", "slab": {"atoms": 36, "thickness_A": 11.8, "surface_cell": {"a": 3.9, "b": 17.55, "gamma": 90.0}}}, "ground_state": {"method": "r²SCAN", "program": "our DFT code", "energy_above_hull_meV_per_atom": 0, "magnetic_order_without_4f_moments": "none"}, "notes_on_the_results": {"notes": ["More than 3.5 Å below the face, neighbouring atoms move 0.5 Å against each other as the slab relaxes, so it may no longer be a piece of this crystal. So its figures are unreliable, and none is given as a value.", "The cut breaks 11.7 Tb–Se (2.89 to 2.90 Å), 5.8 Tb–As (3.07 to 3.18 Å) and 2.9 As–As (2.56 Å) bonds per nm², besides 2.9 As–As (3.01 Å) contacts, for the two new faces together.", "The remaining notes are on the crystal's structure and ground state.", "The ground state's bands, in r²SCAN, touch or overlap only slightly, and that functional can close a real gap."], "on_the_method": {"known_error": "None applies, since it gives no value."}}, "run_times": {"this_property": ["The learned potential PET-OMat, first guess at the structure, which DFT may not use (12 atoms): 11 s on 4 vCPUs (Intel Xeon).", "The learned potential PET-OMat, screening and relaxations of candidate slabs, 3 runs (at most 128 atoms): from 58 s (1 face) to 2.6 min (12 faces) on 16 vCPUs, summing to 4.5 min.", "Our DFT code, r²SCAN relaxation in a fixed cell, 3 runs (cell with vacuum, 6 steps): from 26 s (12 atoms, 100 k-points) to 1.8 min (36 atoms, 30 k-points) on 16 vCPUs (Intel Xeon), summing to 3.7 min.", "Our DFT code, r²SCAN single point, 6 runs: from 38 s (12 atoms, 196 k-points, cell with vacuum) to 83 s (36 atoms, 56 k-points, cell with vacuum) on 16 vCPUs (Intel Xeon), summing to 6.0 min.", "Our DFT code, r²SCAN single point with band energies, 2 runs (cell with vacuum): 42 s (12 atoms, 196 k-points, bands at 39 k-points) and 2.1 min (36 atoms, 56 k-points, bands at 21 k-points) on 16 vCPUs (Intel Xeon).", "Together these used 4.5 vCPU-hours.", "These runs were for 3 cuts of its faces together."]}}